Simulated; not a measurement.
{"formula": "Ba5Zn2(BO3)4F2", "space_group": "C2/c", "property": "elastic stiffness", "method": {"name": "r²SCAN, from the stresses under strains of about 1% with the atoms relaxed, at 0 K", "program": "dft", "known_error": "In our tests of r²SCAN on semiconductors and insulators without moments, the bulk modulus was typically 6% from the measured one (167 crystals), and the shear modulus 4%, mostly too high (57)."}, "notes": ["The constants are the independent ones, in Voigt's notation, with x along a and y in the plane of a and b.", "The first three moduli are a polycrystal's, as Hill's means of Reuss's and Voigt's bounds, and they give the sound speeds and the Debye temperature. The hydrostatic bulk modulus is a single crystal's, in the limit of zero pressure. The minimum conductivity is Cahill's estimate of what vibrations alone would carry in the same solid fully disordered, at high temperature, and isn't the crystal's.", "An elastically stable crystal can still have unstable vibrations.", "The remaining notes are on the crystal's structure and ground state.", "The gap in r²SCAN is typically 20 to 30% too narrow, by our tests."], "values": {"bulk_modulus_GPa": 69.6, "shear_modulus_GPa": 26.8, "young_modulus_GPa": 71.2, "poisson_ratio": 0.33, "elastically_stable": true, "elastic_constants_GPa": {"C11": 146, "C12": 63.4, "C13": 43.1, "C22": 90.4, "C23": 53.1, "C33": 88.9, "C44": 23.9, "C55": 33.3, "C66": 27.6, "C15": 9.3, "C25": 4.5, "C35": 2.2, "C46": 0.1}, "density_g_per_cm3": 5.0, "hydrostatic_bulk_modulus_GPa": 67.6, "bulk_modulus_bounds_GPa": [67.6, 71.6], "shear_modulus_bounds_GPa": [25.5, 28.0], "universal_anisotropy_index": 0.54, "bulk_over_shear_modulus": 2.6, "young_moduli_along_x_y_z_GPa": [99.6, 47.3, 57.4], "linear_compressibilities_along_x_y_z_per_TPa": [2.67, 5.26, 6.86], "longitudinal_sound_speed_km_per_s": 4.59, "transverse_sound_speed_km_per_s": 2.31, "mean_sound_speed_km_per_s": 2.59, "debye_temperature_K": 317, "minimum_lattice_thermal_conductivity_W_per_m_K": 0.86}, "structure": {"cell": {"a": 25.793, "b": 7.285, "c": 8.008, "beta": 105.55}, "sites": [["Ba", "4e", 0, 0.0692, 0.25], ["Ba", "8f", 0.0747, 0.3893, 0.6651], ["Ba", "8f", 0.1675, 0.0935, 0.4035], ["Zn", "8f", 0.1911, 0.3456, 0.0167], ["B", "8f", 0.0767, 0.1929, 0.03], ["B", "8f", 0.225, 0.3477, 0.7239], ["O", "8f", 0.0244, 0.2525, 0.9605], ["O", "8f", 0.0874, 0.0168, 0.0912], ["O", "8f", 0.1171, 0.3184, 0.0282], ["O", "8f", 0.182, 0.2739, 0.7721], ["O", "8f", 0.2179, 0.4093, 0.556], ["O", "8f", 0.2242, 0.1438, 0.1644], ["F", "8f", 0.0776, 0.3123, 0.3512]], "relaxed_in": "r²SCAN", "starting_structure": "a calculated one from the Materials Project"}, "ground_state": {"method": "r²SCAN", "program": "dft", "energy_above_hull_meV_per_atom": 0, "magnetic_order": "none"}, "run_times": {"this_property": ["r²SCAN relaxation in a fixed cell for the elastic constants, 9 runs (50 atoms, 32 k-points): from 36 s (4 steps) to 70 s (6 steps) on 16 vCPUs (AMD EPYC), summing to 7.7 min."]}}